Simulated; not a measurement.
{"formula": "La4ZnSi", "space_group": "F-43m", "property": "relaxed structure and formation energy", "method": {"name": "r²SCAN", "program": "dft", "known_error": "On alloys and other crystals with few anions or none in our tests, it missed measured formation enthalpies by 0.05 eV per atom and volumes by 1.5% on average. Its competing phases and elements may have used any of our builds. Put on one zero, their energies agreed within 0.13 meV per atom in nine of ten, but about one magnetic run in fifty ended in another state."}, "notes": ["The hull is built from a list of measured and predicted phases of these elements, in the same method. Most of those were relaxed by a learned potential and then loosely by DFT, which in a few left the potential's cell as it was.", "The states at the Fermi level are averaged over about 0.1 eV.", "A label such as La1 counts that element's sites, in the structure's order.", "The formation energy is relative to double hcp La, hcp Zn and diamond Si.", "Our list of phases has no other structure of this formula, so none was compared."], "caution": "Some of these results are doubtful; see the notes after them.", "structure": {"cell": {"a": 14.35}, "sites": [["La", "16e", 0.1138, 0.1138, 0.1138], ["La", "24f", 0.3108, 0, 0], ["La", "24g", 0.5591, 0.25, 0.25], ["Zn", "16e", 0.3344, 0.3344, 0.3344], ["Si", "16e", 0.8956, 0.8956, 0.8956]], "relaxed_in": "r²SCAN", "before_relaxation": {"source": "a calculated one from the Alexandria database", "space_group": "F-43m", "cell": {"a": 14.277}, "sites": [["La", "16e", 0.1134, 0.1134, 0.1134], ["La", "24f", 0.3103, 0, 0], ["La", "24g", 0.5606, 0.25, 0.25], ["Zn", "16e", 0.3308, 0.3308, 0.3308], ["Si", "16e", 0.8972, 0.8972, 0.8972]]}}, "values": {"formation_energy_eV_per_atom": -0.315, "energy_above_hull_meV_per_atom": 106, "cohesive_energy_eV_per_atom": 3.96, "band_gap_eV": 0.0, "states_at_fermi_level_per_eV_per_atom": 0.81, "unenhanced_sommerfeld_coefficient_mJ_per_K2_per_mol_of_atoms": 1.9, "density_g_per_cm3": 5.84, "volume_Å3_per_atom": 30.78, "magnetic_order": "ferromagnetic", "kind_of_order_is_decided_in_this_method": false, "net_moment_μB_per_formula_unit": 1.28, "dimensions_of_bonding": 3, "is_polar": false, "nearest_neighbours_Å": {"La–Si": 3.02, "La–Zn": 3.33}, "neighbours": {"La1": "3 Si at 3.14 Å, 3 Zn at 3.33 Å and 6 La (3 at 3.65 and 3 at 3.71 Å)", "La2": "2 Zn at 3.38 Å, 2 Si at 3.64 Å and 10 La (2 at 3.65, 4 at 3.79 and 4 at 3.84 Å)", "La3": "2 Si at 3.02 Å (155° apart), 2 Zn at 3.65 Å and 10 La (2 at 3.71, 4 at 3.79 and 4 at 3.87 Å)", "Zn": "9 La (3 at 3.33, 3 at 3.38 and 3 at 3.65 Å) and 3 Zn at 3.42 Å [icosahedron]", "Si": "9 La (3 at 3.02, 3 at 3.14 and 3 at 3.64 Å)"}, "lowest_mixture_of_other_formulas": [{"formula": "La2Zn", "space_group": "I4/mmm", "share_of_atoms": 0.5, "formation_energy_eV_per_atom": -0.242, "structure_is_by_analogy": true}, {"formula": "La5Si3", "space_group": "I4/mcm", "share_of_atoms": 0.444, "formation_energy_eV_per_atom": -0.676, "structure_is_from": "the Materials Project"}, {"formula": "La", "share_of_atoms": 0.056}], "energy_above_that_mixture_meV_per_atom": 106}, "notes_on_the_results": {"notes": ["DFT reaches this structure both by itself and after a learned potential has taken the relaxation's first steps. No distortion of lower symmetry was looked for, except any that an order of spins or orbitals brings, so the crystal may be unstable against one.", "The magnetic order is undecided, since the lowest states are too close to rank with confidence. DFT often gives a metal weak moments that the real one lacks, so this one's may not be real."]}, "run_times": {"relaxation_and_ground_state": ["The learned potential PET-MAD, first guess at the structure, which DFT may not use (24 atoms): 8 s on 4 vCPUs (AMD EPYC).", "r²SCAN single point, 3 runs (24 atoms): from 65 s (4×4×4 k-mesh, light settings) to 1.8 min (16 k-points, spin-polarised) on 4 vCPUs (Intel Xeon), summing to 4.1 min.", "r²SCAN single point, 48 runs (spin-polarised): from 18 s to 9.8 min (both of those: 24 atoms, 4×4×4 k-mesh, light settings) on 16 vCPUs, summing to 2.4 h.", "r²SCAN relaxation, 3 runs (24 atoms, spin-polarised): from 93 s (3×3×3 k-mesh, 5 steps) to 3.0 min (4×4×4 k-mesh, 7 steps) on 16 vCPUs (Intel Xeon), summing to 6.7 min.", "r²SCAN single point with band energies (24 atoms, 128 k-points, bands at 32 k-points, spin-polarised): 3.6 min on 16 vCPUs (Intel Xeon).", "Together these used 41 vCPU-hours."]}}